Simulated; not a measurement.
{"title": "A matched pair for the selective deposition of Mo: MoCl₅, with benzotriazole as the inhibitor, on TiN(100) and on Al₂O₃", "precursor": "MoCl₅ [molybdenum pentachloride]", "inhibitor": "benzotriazole", "co-reactant": "H₂ [hydrogen]", "series": ["Selective deposition: MoCl₅ [molybdenum pentachloride], after each inhibitor, on two surfaces. The first is bare TiN(100), and the second is amorphous Al₂O₃ with 7.2 OH per nm²"], "method": "Plane-wave PAW DFT, on periodic slabs. Learned potentials quenched any glass and proposed the poses and paths, and r²SCAN+rVV10 refined the lowest, so it gives the structures, bond lengths and charges. The other functionals' energies are single points on those structures, with hybrids only where the slab has a gap. A lower pose or path may exist, and only a few sorts of first reaction were searched. On a layer those were up to three sorts at what is left of the surface, and one attack on the inhibitor.", "known_errors": "Such calculations failed our test of whether they predict a measured selectivity. A kinetic rule, which we fixed beforehand, turned their energies into a call of growth on one surface, on the other, or with no selectivity. It was right for 22 of 50 published cases (44%), where always saying “no selectivity” is right for 25. Of the 25 selective cases it got 6 and had 3 backwards, and it called 9 of the other 25 selective. Where all the functionals agreed it was right for 19 of 38. On 24 further cases it got 11, as does that same guess. This tests the slabs, the energies and that rule together, and says nothing of any one energy's accuracy. The simpler comparisons of rates that are given here weren't tested themselves, and neither they nor the methods' agreement should be read as a forecast of whether or where a film grows. Each surface is one small, ideal patch, which is taken to stay as it is. A rate is that of the most reactive site that was found, however scarce, so a face with few such sites can seem as reactive as one with many. Steps, grain boundaries, dirt, later reactions, the precursor's decomposition in the gas and the growth of nuclei are left out, so a ratio of first steps' rates isn't a film's selectivity. This method's transition states missed our check against measurements: r²SCAN+rVV10 put 18 of 19, mostly of small molecules on silicon and metals, lower against the gas than experiments do, and was off by 0.38 eV on average (76% of their mean size, or 3.7 decades in a rate at 250 °C), and rev-vdW-DF2 by 0.30 eV (59%). A second check judged r²SCAN+rVV10's mean errors by pass marks that we fixed beforehand. Its measurements are mostly of small molecules, and its desorptions mostly of weakly bound ones, near 200 K. The 55 free-energy barriers to desorption from metals were 22% off, mostly too high, which passes, but is no better than guessing one value for all (rev-vdW-DF2 was 30% off, mostly too low, and misses). Without Au and Ag r²SCAN+rVV10's error is 32%, which would miss. The 31 on bare oxides and graphite were 18% off, which passes (rev-vdW-DF2 was 29% off, and misses). The 20 prefactors of desorption were 1.5 decades off, mostly too high, which only just passes, but is no better than guessing one value for all. The 16 free-energy barriers to a first reaction on metals were 26% off, mostly too low, which misses (rev-vdW-DF2 was 26% off, mostly too low, and misses). The 14 free-energy barriers to a layer's decomposition on metals were 51% off, mostly too high, which misses, and is no better than guessing one value for all (rev-vdW-DF2 was 50% off, and misses). The worst was four times too high, in a perfect layer that left its fragments no free site, and 3 more layers gave no value. The 10 chances that a precursor reacts at a collision were 4.2 decades off, too high in 8, which misses, and is no better than guessing one value for all (rev-vdW-DF2 was 4.0 decades off, too high in 8, and misses). About half of those references are our estimates from the dose that saturates a face, whereas the calculation is for its best site. The 12 chances that H₂ or CH₄ reacts at a collision with a metal were 1.6 decades off, too high in 12, which passes (rev-vdW-DF2 was 1.0 decades off, too high in 10, and passes). The 43 full layers' densities were 27% off, which misses. On metals the outcome was right for 42 of 43 molecules that react on heating, and 18 of 27 that leave whole, which misses. Another 5 of its slowest cases hadn't ended. No rate was checked for a precursor of Mo, Ru or Hf, on a native oxide, or for any precursor on a layer. The Al₂O₃ slab isn't in its lowest form. The values here count from the slab as it was prepared, unless they say otherwise.", "definitions": "Energies are electronic ones, in eV, with no zero-point term. A binding energy, a top and a reaction energy count from the surface and the molecule apart, and are negative where they lie lower. A reaction's top is its highest saddle, or what stands in for one, and its products may lie higher still. Its barrier is that top above the whole molecule's bound state, as it's given. No barrier was searched between that state and the gas or a path's start, so the desorption barrier is taken as the binding's size. A reaction's values are those of the site where its path was followed, and its product may lie lower at another. A table of the fastest reaction's rates takes each method's own fastest at each temperature. But on a layer each reaction's way in from the gas was followed too, and gives the top where it's the harder step. A layer's loss counts from the intact layer, with any co-reactant apart. It's that of one of the better-held molecules, so a weaker one may go sooner, and the last ones later. A method that has no value for it is given r²SCAN+rVV10's in the fates. Those and the uptakes are a freshly dosed layer's, before any co-reactant. A star marks what is bound to the surface, and ·H a molecule or ligand that has taken up a hydrogen.", "rates": {"about": "Rates are by transition-state theory, from each named method's energies on r²SCAN+rVV10's structures, with a value for each temperature. The spread is the range of the methods' logarithms. rev-vdW-DF2 and optB88-vdW are close kin, so their agreement shows little. Gases are ideal, with their translation, rigid rotation, symmetry number and spin. Calculated vibrations are r²SCAN+rVV10's harmonic ones, of the whole molecule and of the surface's light atoms that it engages. A small imaginary one counts as real, and any under 50 cm⁻¹ is raised to that. Vibrations from the clean face are r²SCAN+rVV10's harmonic ones for the same sort of state without the inhibitor, so they leave out any entropy that crowding takes. Estimated vibrations come from a rule of ours, which turns a gas's rigid motions into soft vibrations and is fitted to calculated ones, so their prefactors are only typical ones. On 919 calculated states, most of them outside that fit, it misses the free energy's thermal part by 12% on average (about 13-fold in a rate at 280 °C), and by far more with bulky ligands, so it's shifted to match a like calculated state where there is one. Every site is taken to cover 0.2 nm², to match the calculated one, to ignore its neighbours and to trap each molecule that strikes it while it's empty. Desorption follows from that by detailed balance. “At once” marks a constant over kT/h, about 10¹³ s⁻¹, where this theory fails and no spread is given. A reaction's rate is how fast an unreacted site is converted for good, if that were its only reaction. A product can fall back until its by-product leaves, or until a further step uses it up, which is assumed to take a second. Only the time that a site spends unreacted is counted, unless a reaction's note says otherwise, so a rate can exceed that step's. A layer's group that leaves as a molecule counts as lost only once it's in the gas. An H atom that splits off an arriving molecule on a metal is assumed not to return. The rate includes the wait for a molecule, so it can't exceed the collisions, and methods that all reach that limit may still differ on the barrier. Tunnelling, other conformers and a weakly bound molecule's free gliding are left out, so the spread isn't the whole error. These are single steps on an ideal face, and not rates of growth.", "celsius": [250, 400, 550], "pressures_Pa": {"precursor": 10, "inhibitor": 100, "co-reactant": 100}}, "surfaces": {"TiN(100)": {"is": "bare TiN(100)", "work_function_eV": {"r²SCAN+rVV10": 2.79}}, "Al₂O₃": {"is": "amorphous Al₂O₃ with 7.2 OH per nm²", "note": "This is one patch of 1.1 nm² of one glass, whose sites differ from each other and from other patches'.", "its_form_here": "These are the values of another form of the surface, 0.15 eV below the prepared one in r²SCAN+rVV10, to which it relaxed once a molecule was taken off.", "slab's_band_edges_from_the_vacuum_eV": {"r²SCAN+rVV10": {"highest_filled": -6.02, "lowest_empty": -1.62}, "HSE06-D3(BJ)": {"highest_filled": -6.81, "lowest_empty": -1.44}}}}, "precursor_on_the_clean_surfaces": {"TiN(100)": {"cell": "1.16 nm², 104 atoms before the gas, 3×3 k-points and 510 eV", "whole_molecule": {"held_by": "4 bonds between its Cl and the face's Ti and 1 bond between its Mo and the face's N", "shortest_distances_Å": {"its Cl to the face's Ti": 2.42, "its Mo to the face's N": 2.23}, "its_most_stretched_bond": "Mo–Cl, by 10%", "bader_charge_of_the_bound_molecule_e": -1.43, "binding_energy_eV": {"r²SCAN+rVV10": -6.57, "rev-vdW-DF2": -5.69, "optB88-vdW": -5.89, "spread": "0.88 eV (13%)"}, "vibrations": "calculated", "desorption": {"log10_prefactor_per_second_at_400_C": 18.9, "log10_rate_constant_per_second": {"r²SCAN+rVV10": [-43.1, -29.3, -20.5], "rev-vdW-DF2": [-34.6, -22.7, -15.1], "optB88-vdW": [-36.6, -24.2, -16.4], "spread": [8.5, 6.6, 5.4]}}}, "fastest_reaction_by_r²SCAN+rVV10_at_400_C": {"equation": "MoCl₅ → MoCl₄* + Cl*", "doubts": ["Some of these results are doubtful; see the notes after them."], "sort": "scission of its Mo–Cl bond", "lengths_at_its_top_Å": {"Mo–Cl, parting": 3.46}, "bader_charge_of_the_gas's_atoms_at_its_end_e": -1.78, "reaction_energy_eV": {"r²SCAN+rVV10": -6.79, "rev-vdW-DF2": -5.97, "optB88-vdW": -6.19, "spread": "0.82 eV (12%)"}, "vibrations": "calculated", "log10_prefactor_per_second_at_400_C": 12.8, "notes_on_the_results": {"doubts": ["By r²SCAN+rVV10 at 400 °C its product mostly falls back, so its rate rests on the assumed further step, and would be higher if that is quicker."]}}}}, "inhibitor_on_the_clean_surfaces": {"TiN(100)": {"cell": "1.16 nm², 104 atoms before the gas, 3×3 k-points and 510 eV", "whole_molecule": {"held_by": "3 bonds between its N and the face's Ti", "shortest_distances_Å": {"its N to the face's Ti": 2.12}, "its_most_stretched_bond": "N–N, by 10%", "bader_charge_of_the_bound_molecule_e": -0.96, "binding_energy_eV": {"r²SCAN+rVV10": -1.65, "rev-vdW-DF2": -1.3, "optB88-vdW": -1.53, "spread": "0.35 eV (21%)"}, "vibrations": "calculated", "desorption": {"log10_prefactor_per_second_at_400_C": 17.9, "log10_rate_constant_per_second": {"r²SCAN+rVV10": [2.8, 6.2, 8.3], "rev-vdW-DF2": [6.2, 8.8, 10.4], "optB88-vdW": [4.0, 7.1, 9.0], "spread": [3.4, 2.6, 2.1]}}}, "fastest_reaction_by_r²SCAN+rVV10_at_400_C": {"equation": "benzotriazole → C₆H₄N₃* + H*, by N–H scission, with the H going to the face's N", "doubts": ["Some of these results are doubtful; see the notes after them."], "sort": "scission of its N–H bond at the face's N", "lengths_at_its_top_Å": {"N–H, parting": 1.27, "H–N, forming": 1.37}, "bader_charge_of_the_gas's_atoms_at_its_end_e": -0.43, "reaction_energy_eV": {"r²SCAN+rVV10": -1.62, "rev-vdW-DF2": -1.34, "optB88-vdW": -1.52, "spread": "0.28 eV (17%)"}, "vibrations": "calculated and estimated", "log10_prefactor_per_second_at_400_C": 13.2, "notes_on_the_results": {"doubts": ["By r²SCAN+rVV10 at 400 °C its H could return within a second, so its rate holds only if that H is carried off."]}}, "other_reactions": [{"equation": "benzotriazole → C₆H₅N₃*, with its ring open", "r²SCAN+rVV10": {"reaction_energy_eV": -2.18}, "notes_on_the_results": {"doubts": ["At 400 °C its product mostly falls back."]}}]}, "Al₂O₃": {"doubts": ["Some of these results are doubtful; see the notes after them."], "whole_molecule": {"held_by": "1 bond between its N and the face's Al and 1 hydrogen bond between its H and the face's O", "shortest_distances_Å": {"its N to the face's Al": 2.05, "its H to the face's O": 1.77}, "its_most_stretched_bond": "N–H, by 4%", "bader_charge_of_the_bound_molecule_e": -0.03, "binding_energy_eV": {"r²SCAN+rVV10": -1.57, "rev-vdW-DF2": -1.42, "optB88-vdW": -1.54, "HSE06-D3(BJ)": -1.56, "ωB97M-V": -1.53, "spread": "0.15 eV (10%)"}, "vibrations": "calculated", "desorption": {"log10_prefactor_per_second_at_400_C": 18.2, "log10_rate_constant_per_second": {"r²SCAN+rVV10": [7.6, 9.5], "rev-vdW-DF2": [5.8, 8.6, 10.3], "optB88-vdW": [4.7, 7.7, 9.6], "HSE06-D3(BJ)": [7.6, 9.5], "ωB97M-V": [4.8, 7.8, 9.7]}}}, "fastest_reaction_by_r²SCAN+rVV10_at_400_C": {"equation": "OH* + benzotriazole → C₆H₄N₃* + H₂O", "sort": "condensation of its N–H with the face's O–H group", "lengths_at_its_top_Å": {"N–H, parting": 1.21, "H–O, forming": 1.27, "Al–N, forming": 2.64}, "desorption_barrier_of_the_by_product_eV": {"r²SCAN+rVV10": 0.83, "rev-vdW-DF2": 0.79, "optB88-vdW": 0.83, "HSE06-D3(BJ)": 0.7, "ωB97M-V": 0.75, "spread": "0.13 eV (16%)"}, "vibrations": "calculated", "log10_prefactor_per_second_at_400_C": 12.4}, "other_reactions": [{"equation": "benzotriazole → C₆H₄N₃* + H*, by N–H scission", "r²SCAN+rVV10": {"reaction_energy_eV": -1.11}, "notes_on_the_results": {"doubts": ["At 400 °C its product mostly falls back."]}}], "notes_on_the_results": {"doubts": ["One of the face's protons moved to, or well towards, another atom under the bound molecule. The binding includes that, and no barrier to it was searched for."]}}}, "inhibitor_layers": {"TiN(100)": {"form": "a layer of C₆H₄N₃ from benzotriazole, held by N–Ti bonds (benzotriazole → C₆H₄N₃* + ½ H₂)", "doubts": ["Some of these results are doubtful; see the notes after them."], "molecules_in_the_cell": 9, "molecules_per_nm2": 5.0, "height_Å": 7.1, "bonds_to_the_face": {"N–Ti": {"for_each_molecule": 2.0, "mean_Å": 2.17}}, "share_of_the_face_hidden_from_above": 1.0, "widest_opening_from_above_Å": 0.3, "widest_opening_with_one_missing_Å": 1.3, "energy_of_adding_the_first_eV": {"r²SCAN+rVV10": -2.14, "rev-vdW-DF2": -1.88, "optB88-vdW": -2.05, "spread": "0.26 eV (12%)"}, "notes_on_the_results": {"doubts": ["The program warned of the cell with 1 molecule (density in vacuum).", "The program warned of the cell with 2 molecules (density in vacuum).", "The program warned of the cell with 3 molecules (density in vacuum).", "The program warned of the cell with 4 molecules (density in vacuum).", "The program warned of the cell with 5 molecules (density in vacuum).", "The program warned of the cell with 6 molecules (density in vacuum).", "The program warned of the cell with 7 molecules (density in vacuum).", "The program warned of the cell with 8 molecules (density in vacuum).", "The program warned of the cell with 9 molecules (density in vacuum).", "The program warned of the cell with 10 molecules (density in vacuum).", "The program warned of the layer with a hole (density in vacuum)."]}}, "Al₂O₃": {"form": "a layer of C₆H₄N₃ from benzotriazole, held by N–Al bonds, in place of some of the face's OH (benzotriazole + OH* → C₆H₄N₃* + H₂O)", "molecules_in_the_cell": 4, "molecules_per_nm2": 3.6, "height_Å": 4.3, "bonds_to_the_face": {"N–Al": {"for_each_molecule": 1.2, "mean_Å": 1.94}}, "hydrogen_bonds": {"the face's O–H to its N": {"for_each_molecule": 1.0, "mean_Å": 1.71}}, "share_of_the_face_hidden_from_above": 0.94, "widest_opening_from_above_Å": 1.0, "widest_opening_with_one_missing_Å": 3.3, "face's_protons_left_in_the_cell": {"O–H": 4}, "energy_of_adding_the_first_eV": {"r²SCAN+rVV10": -0.63, "rev-vdW-DF2": -0.55, "optB88-vdW": -0.71, "HSE06-D3(BJ)": -0.77, "ωB97M-V": -0.7, "spread": "0.22 eV (35%)"}, "loss_by_heat": {"equation": "C₆H₄N₃* + H* → benzotriazole", "doubts": ["Some of these results are doubtful; see the notes after them."], "note": "In r²SCAN+rVV10 its top is crossed far faster than this, and the rate is set by the escape of what leaves.", "reaction_energy_with_the_by_product_adsorbed_eV": {"r²SCAN+rVV10": -0.21, "rev-vdW-DF2": -0.19, "optB88-vdW": -0.18, "HSE06-D3(BJ)": -0.17, "ωB97M-V": -0.21, "spread": "0.04 eV (19%)"}, "reaction_energy_with_the_by_product_in_the_gas_eV": {"r²SCAN+rVV10": 1.43, "rev-vdW-DF2": 1.26, "optB88-vdW": 1.57, "HSE06-D3(BJ)": 1.5, "ωB97M-V": 1.57, "spread": "0.31 eV (22%)"}, "vibrations": "calculated", "log10_rate_per_molecule_per_second": {"r²SCAN+rVV10": [3.0, 6.2, 8.2], "rev-vdW-DF2": [4.7, 7.5, 9.3], "optB88-vdW": [1.8, 5.3, 7.5], "HSE06-D3(BJ)": [2.7, 6.0, 8.0], "ωB97M-V": [1.6, 5.1, 7.3], "spread": [3.1, 2.4, 2.0]}, "notes_on_the_results": {"doubts": ["The layer is crowded, in that its weakest molecule gains 0.5 eV less than a lone one in r²SCAN+rVV10. Any one molecule's loss can relieve that, so a fast loss may only thin the layer."]}}, "loss_by_H₂": {"equation": "C₆H₄N₃* + H₂ → benzotriazole + H*", "doubts": ["Some of these results are doubtful; see the notes after them."], "reaction_energy_with_the_by_product_in_the_gas_eV": {"r²SCAN+rVV10": 1.85, "rev-vdW-DF2": 1.82, "optB88-vdW": 2.15, "HSE06-D3(BJ)": 1.78, "ωB97M-V": 1.89, "spread": "0.37 eV (20%)"}, "vibrations": "calculated", "log10_rate_per_molecule_per_second": {"r²SCAN+rVV10": [-11.1, -7.8, -5.8], "rev-vdW-DF2": [-12.2, -8.8, -6.6], "optB88-vdW": [-13.6, -9.5, -7.1], "HSE06-D3(BJ)": [-11.0, -7.8, -5.8], "ωB97M-V": [-11.6, -8.2, -6.1], "spread": [2.6, 1.7, 1.3]}, "notes_on_the_results": {"doubts": ["This is of H₂'s binding. One of the face's protons moved to, or well towards, another atom under the bound molecule. The binding includes that, and no barrier to it was searched for.", "The layer is crowded, in that its weakest molecule gains 0.5 eV less than a lone one in r²SCAN+rVV10. Any one molecule's loss can relieve that, so a fast loss may only thin the layer."]}}}}, "precursor_on_a_full_layer": {"TiN(100)": {"cell": "1.78 nm², with 277 atoms in the slab and its layer, 2×2 k-points and a cutoff of 510 eV", "doubts": ["Some of these results are doubtful; see the notes after them."], "whole_molecule": {"held_by": "the charge that it has traded with the surface, with no bond or hydrogen bond, going by distances", "shortest_distances_Å": {"its Mo to an inhibitor's H": 3.2}, "height_of_its_Mo_above_the_undisturbed_layer's_highest_heavy_atom_Å": 3.2, "bader_charge_of_the_bound_molecule_e": -0.62, "binding_energy_eV": {"r²SCAN+rVV10": -1.25, "rev-vdW-DF2": -0.96, "optB88-vdW": -1.2, "spread": "0.29 eV (23%)"}, "vibrations": "estimated", "desorption": {"log10_prefactor_per_second_at_400_C": 16.8, "log10_rate_constant_per_second": {"r²SCAN+rVV10": [6.2, 8.6, 10.1], "rev-vdW-DF2": [8.9, 10.7, 11.8], "optB88-vdW": [6.7, 9.0, 10.4], "spread": [2.7, 2.1, 1.7]}}}, "notes_on_the_results": {"doubts": ["The bound precursor is partly or wholly an ion, with no bond to the face or the layer. Such ions repel, so this binding holds only for about one to a cell, and doesn't show that they would fill the sites. No hybrid checked that transfer of charge, which semilocal functionals tend to overstate."]}}, "Al₂O₃": {"note": "These take the layer as given, though r²SCAN+rVV10 doesn't show it to stay at 250 or 400 or 550 °C.", "doubts": ["Some of these results are doubtful; see the notes after them."], "whole_molecule": {"held_by": "no bond or hydrogen bond, going by distances", "shortest_distances_Å": {"its Cl to an inhibitor's H": 2.82}, "height_of_its_Mo_above_the_undisturbed_layer's_highest_heavy_atom_Å": 1.6, "bader_charge_of_the_bound_molecule_e": -0.1, "binding_energy_eV": {"r²SCAN+rVV10": -0.61, "rev-vdW-DF2": -0.53, "optB88-vdW": -0.74, "HSE06-D3(BJ)": -0.71, "spread": "0.21 eV (34%)"}, "vibrations": "estimated", "desorption": {"log10_prefactor_per_second_at_400_C": 16.5, "log10_rate_constant_per_second": {"r²SCAN+rVV10": [11.0, 12.3, 13.0], "rev-vdW-DF2": [11.8, 12.9, "at once"], "optB88-vdW": [9.7, 11.2, 12.2], "HSE06-D3(BJ)": [10.0, 11.5, 12.4], "spread": [2.1, 1.7, null]}}}, "notes_on_the_results": {"doubts": ["Other bonds changed too, or an inhibitor was pushed up, and the energies include that.", "D3's coefficients for Mo switch near these structures, by a step of about 0.14 eV for each such atom, so HSE06-D3(BJ)'s values are less sure."]}}}, "precursor_on_a_layer_with_one_molecule_missing": {"TiN(100)": {"cell": "1.78 nm², with 264 atoms in the slab and its layer, 2×2 k-points and a cutoff of 510 eV", "doubts": ["Some of these results are doubtful; see the notes after them."], "not_searched": ["The products of an attack at the N that anchors the inhibitor, with a ligand going to the face's Ti didn't keep their bonds as DFT relaxed them."], "whole_molecule": {"held_by": "the charge that it has traded with the surface, with no bond or hydrogen bond, going by distances", "shortest_distances_Å": {"its Cl to an inhibitor's H": 2.75}, "height_of_its_Mo_above_the_undisturbed_layer's_highest_heavy_atom_Å": 3.1, "bader_charge_of_the_bound_molecule_e": -0.6, "binding_energy_eV": {"r²SCAN+rVV10": -1.17, "rev-vdW-DF2": -0.91, "optB88-vdW": -1.13, "spread": "0.26 eV (22%)"}, "vibrations": "estimated", "desorption": {"log10_prefactor_per_second_at_400_C": 16.8, "log10_rate_constant_per_second": {"r²SCAN+rVV10": [6.9, 9.2, 10.6], "rev-vdW-DF2": [9.4, 11.1, 12.1], "optB88-vdW": [7.3, 9.5, 10.8], "spread": [2.5, 1.9, 1.5]}}}, "notes_on_the_results": {"doubts": ["The whole precursor binds more strongly once it has entered between the inhibitors, which is listed as a reaction.", "The bound precursor is partly or wholly an ion, with no bond to the face or the layer. Such ions repel, so this binding holds only for about one to a cell, and doesn't show that they would fill the sites. No hybrid checked that transfer of charge, which semilocal functionals tend to overstate."]}}, "Al₂O₃": {"note": "These take the layer as given, though r²SCAN+rVV10 doesn't show it to stay at 250 or 400 or 550 °C.", "doubts": ["Some of these results are doubtful; see the notes after them."], "whole_molecule": {"held_by": "bonding of its Mo to an inhibitor's N and hydrogen bonding of its Cl to the face's H", "shortest_distances_Å": {"its Cl to the face's H": 2.46, "its Mo to an inhibitor's N": 2.2}, "height_of_its_Mo_above_the_undisturbed_layer's_highest_heavy_atom_Å": 0.2, "bader_charge_of_the_bound_molecule_e": -0.23, "binding_energy_eV": {"r²SCAN+rVV10": -1.56, "rev-vdW-DF2": -1.35, "optB88-vdW": -1.64, "HSE06-D3(BJ)": -1.54, "spread": "0.29 eV (19%)"}, "vibrations": "estimated", "desorption": {"log10_prefactor_per_second_at_400_C": 18.8, "log10_rate_constant_per_second": {"r²SCAN+rVV10": [4.3, 7.6, 9.6], "rev-vdW-DF2": [6.4, 9.2, 10.9], "optB88-vdW": [3.6, 7.0, 9.1], "HSE06-D3(BJ)": [7.7, 9.7]}}}, "other_reactions": [{"equation": "MoCl₅ → MoCl₄* + Cl*", "doubts": ["Some of these results are doubtful; see the notes after them."], "r²SCAN+rVV10": {"reaction_energy_eV": -1.97}, "notes_on_the_results": {"doubts": ["At 400 °C its product mostly falls back.", "Its saddle wasn't followed down to the reactants and the products.", "Its product has a MoOCl₄ with no bond to the face or the layer. Whether that would stay wasn't calculated.", "Other bonds changed too, or an inhibitor was pushed up, and the energies include that."]}}], "notes_on_the_results": {"doubts": ["D3's coefficients for Mo switch near these structures, by a step of about 0.13 eV for each such atom, so HSE06-D3(BJ)'s values are less sure."]}}}, "comparison": {"about": "These are calculated steps on ideal slabs, and no forecast of whether or where a film grows, even where the methods agree. A rule that we built on such steps called 22 of 50 published cases of selective deposition rightly (44%), where always saying “no selectivity” gets 25. What follows comes from the same states as the rates above. The precursor's uptake is how often an empty site gains it for at least a second. Where the bound molecule stays that long, every collision is assumed to count, less any that a calculated saddle before that state turns back. Otherwise it's the collisions times the chance of its likeliest reaction that leaves its central atom there. It has a range where a product can fall back or carry that atom off, or where the whole molecule, if it ignored its neighbours, would fill most sites but leaves within a second, as the further step that uses that state up takes a second or no time. Where r²SCAN+rVV10 has a by-product leave within that second, its calculated exit is the further step, and gives no range. By our own criterion the inhibitor stays where a lone molecule takes the layer's form within 100 s at 100 Pa, and then can't return to the gas within a second. A form that loses an H to a metal, or an acidic one to a bare metallic nitride's N or a metal's adsorbed O (whose hop to the metal is assumed), stays instead unless it's over 0.2 eV uphill in free energy, with that H adsorbed or gone as H₂ at 0.1 Pa, and always where we lack the H's energy. The layer is then taken to be complete, unless heat removes one of its molecules, or takes one over the top of a scission on a metal (other than a β hydrogen's), within a second, which may only thin it, and the precursor then has no rate. Nor has it where a form that wouldn't last crosses such a top, or loses one of two fragments other than H, sooner than it returns to the gas. Otherwise, where no form stays the surface is taken to be clean, though a few molecules may still break there, and where only another form does, whose layer wasn't calculated, the precursor has no rate. A layer is full by our own cut-off on what a further molecule gains, and a missing molecule's site is as it was before the inhibitor came. Further bonds, cross-links and reactions of a molecule's leftover ligands are left out, and only a few sorts of loss were searched. A form that has given off a by-product is assumed not to return, though on a hydroxylated oxide it might, by taking a neighbouring OH's proton.", "the_inhibitor's_fate": {"TiN(100)": {"note": "These leave out its decomposition, which has no calculated rate.", "r²SCAN+rVV10": ["stays unless it decomposes", "stays unless it decomposes", "stays unless it decomposes"], "rev-vdW-DF2": ["stays unless it decomposes", "stays but may not fill its layer", "stays but may not fill its layer"], "optB88-vdW": ["stays unless it decomposes", "stays unless it decomposes", "stays unless it decomposes"]}, "Al₂O₃": {"r²SCAN+rVV10": ["thins or decomposes", "thins or decomposes", "thins or decomposes"], "rev-vdW-DF2": ["thins or decomposes", "thins or decomposes", "thins or decomposes"], "optB88-vdW": ["thins or decomposes", "thins or decomposes", "thins or decomposes"], "HSE06-D3(BJ)": ["thins or decomposes", "thins or decomposes", "thins or decomposes"], "ωB97M-V": ["thins or decomposes", "thins or decomposes", "thins or decomposes"]}}, "log10_of_the_precursor's_uptake_on_TiN(100)_over_that_on_Al₂O₃": {"without the inhibitor": {"r²SCAN+rVV10": [0.0, 0.0, 0.0], "rev-vdW-DF2": [0.0, 0.0, 0.0], "optB88-vdW": [0.0, 0.0, 0.0], "spread": [0.0, 0.0, 0.0]}}, "at_400_C": {"the inhibitor": "By r²SCAN+rVV10, on TiN(100) the inhibitor stays unless it decomposes, and on Al₂O₃ it thins or decomposes. On TiN(100) the layer's form lasts only if the H that it loses is carried off. On TiN(100) no rate is given for the layer's loss by heat or H₂. On Al₂O₃ heat removes a better-held molecule of the layer in about 10^-6 s (C₆H₄N₃* + H* → benzotriazole, +1.4 eV). What that leaves can differ from the calculated gap.", "without the inhibitor": "By r²SCAN+rVV10, on TiN(100) the precursor binds by 6.6 eV and stays, and is assumed to be taken up at every collision, which is an upper limit, as any barrier on its way in is left out. On Al₂O₃ the precursor is taken up by reacting (O–H* + MoCl₅ → O–MoCl₄* + HCl), at about 10^4 s⁻¹. On Al₂O₃ part of that reaction's way has no calculated top, so the rate may be too high. Its calculated uptake is within tenfold on the two by all 3 methods. It's over 1 s⁻¹ on both by all 3 methods."}}, "run_times": {"about": "Measured hours of all the calculations that this pair draws on, most of which other records share. A card is a GPU.", "programs": ["dft", "dft", "PET-MAD-S 1.6.0", "simple-dftd3 1.7"], "r²SCAN+rVV10": {"core_hours": 1989.77}, "rev-vdW-DF2": {"core_hours": 180.15}, "optB88-vdW": {"core_hours": 228.91}, "HSE06-D3(BJ)": {"core_hours": 38.78, "card_hours": 0.21}, "ωB97M-V": {"core_hours": 1.39, "card_hours": 0.27}, "searches, and other runs": {"core_hours": 844.69, "card_hours": 0.34}}}